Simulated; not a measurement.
{"formula": "NaCa2HgF8", "space_group": "Pmmm", "property": "magnetic ground state among collinear orders", "method": {"name": "r²SCAN", "program": "dft", "known_error": "On insulators without a U in our tests, it told rightly whether a magnet has a net moment or is an antiferromagnet in 124 of 135, missed measured ordered moments by 0.4 μB on average, and gave an order to 9 of 22 that really have none. Its competing phases and elements may have used any of our builds. Put on one zero, their energies agreed within 0.13 meV per atom in nine of ten, but about one magnetic run in fifty ended in another state."}, "notes": ["The moments are spins alone, and a site's is that within a sphere whose radius is about 0.4 of its atom's shortest bond.", "A label such as F3 counts that element's sites, in the structure's order.", "The values with spin–orbit coupling rest on a further run, with no atom moved and the spins started along c. All the others leave it out."], "caution": "Some of these results are doubtful; see the notes after them.", "values": {"magnetic_order": "antiferromagnetic", "kind_of_order_is_decided_in_this_method": true, "net_moment_μB_per_formula_unit": 0.0, "site_moments_μB": {"Hg": [0.29, -0.29], "F3": [0.16, -0.16]}, "with_spin_orbit": {"sizes_of_spin_moments_μB": {"Hg": 0.28, "F": {"from": 0.0, "to": 0.15}}}, "without_it_on_the_same_k_points": {"sizes_of_spin_moments_μB": {"Hg": 0.29, "F": {"from": 0.0, "to": 0.16}}}, "list_of_orders": [{"order": "the ground state's order (spins opposed in all of the Hg–Hg pairs at 4.06 Å, all at 5.44 Å and none at 7.36 Å)", "energy_meV_per_magnetic_atom": -10.1}, {"order": "spins opposed in all of the Hg–Hg pairs at 4.06 Å, all at 5.44 Å and all at 7.36 Å", "energy_meV_per_magnetic_atom": -9.5}, {"order": "spins opposed in none of the Hg–Hg pairs at 4.06 Å, all at 5.44 Å and all at 7.36 Å", "energy_meV_per_magnetic_atom": -9.2}, {"order": "spins opposed in none of the Hg–Hg pairs at 4.06 Å, all at 5.44 Å and none at 7.36 Å", "energy_meV_per_magnetic_atom": -8.8}, {"order": "parallel spins", "energy_meV_per_magnetic_atom": 0}]}, "structure": {"cell": {"a": 4.066, "b": 5.441, "c": 7.346}, "sites": [["Na", "1a", 0, 0, 0], ["Ca", "2t", 0.5, 0.5, 0.2464], ["Hg", "1c", 0, 0, 0.5], ["F", "2o", 0.5, 0.2545, 0], ["F", "2p", 0.5, 0.2517, 0.5], ["F", "4u", 0, 0.2516, 0.2714]], "relaxed_in": "r²SCAN", "starting_structure": "a calculated one from the Alexandria database"}, "ground_state": {"method": "r²SCAN", "program": "dft", "energy_above_hull_meV_per_atom": 68}, "notes_on_the_results": {"notes": ["By their coarse meshes of k-points, the list's energies can be several meV off.", "Spins are opposed in all of the Hg–Hg pairs at 4.07 Å and in all at 5.44 Å. The spins form alternating (110) layers, 3.3 Å apart.", "This is the lowest state found from nine collinear starts. The list's distances and energies, per Hg, are from rougher runs with fewer k-points, on the structure relaxed from parallel spins. With the two compared states relaxed and with the full k-points, this state lies 11.2 meV per Hg below parallel spins. The list leaves out further states, from −0.1 up.", "In r²SCAN, a gap as narrow as this crystal's is often half the real one, or less."]}}